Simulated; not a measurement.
{"formula": "Tl2SeO4", "space_group": "Pnma", "property": "spin–orbit splittings at the band edges", "method": {"name": "r²SCAN with spin–orbit coupling", "program": "dft", "known_error": "In our tests on 11 semiconductors with no atom heavier than tellurium, r²SCAN's split-off energies were typically 5% under the measured ones (in Carrier and Wei, arXiv:cond-mat/0403409), while its gaps are usually too narrow, and its spin splittings have had only one test against measurement (Sakano et al., arXiv:1205.3005)."}, "notes": ["The bands, and so the gap, were made self-consistent with spin–orbit coupling, with no atom moved.", "The crystal has an inversion, which with time reversal keeps every level twofold, so no band's spins are split.", "Coordinates of k are in the reciprocal axes of the conventional cell.", "The remaining notes are on the crystal's structure and ground state.", "The gap in r²SCAN is typically 20 to 30% too narrow, by our tests.", "With spin–orbit coupling a gap in r²SCAN is usually too narrow, so it needn't be nearer the real one than the gap without."], "caution": "The crystal's structure or ground state is in some doubt; see the notes after the results.", "structure": {"cell": {"a": 8.008, "b": 5.873, "c": 11.26}, "sites": [["Tl", "4c", 0.0156, 0.25, 0.2226], ["Tl", "4c", 0.3251, 0.25, 0.9184], ["Se", "4c", 0.2932, 0.25, 0.5712], ["O", "4c", 0.2541, 0.25, 0.4265], ["O", "4c", 0.4951, 0.25, 0.5986], ["O", "8d", 0.2074, 0.0176, 0.6275]], "relaxed_in": "r²SCAN", "starting_structure": "a calculated one from the Materials Project"}, "values": {"r²SCAN_gap_without_the_coupling_eV": 3.82, "r²SCAN_gap_with_the_coupling_eV": 3.62, "valence_top_at": "near k = (0.38, 0, 0)", "conduction_bottom_at": "near k = (0.5, 0.29, 0)", "valence_spin_splitting_meV": 0, "valence_spin_splitting_coefficient_α_eV_Å": 0, "conduction_spin_splitting_meV": 0, "conduction_spin_splitting_coefficient_α_eV_Å": 0}, "ground_state": {"method": "r²SCAN", "program": "dft", "energy_above_hull_meV_per_atom": 0, "magnetic_order": "none"}, "notes_on_the_results": {"notes": ["Without the coupling, neither edge is a threefold level that lies clear of the other bands, so no split-off energy is given.", "The remaining notes are on the crystal's structure and ground state.", "The ground state's band edges weren't searched for again with spin–orbit coupling, so its gap with that may be too wide."]}, "run_times": {"this_property": ["r²SCAN+SOC single point with band energies (28 atoms, 16 k-points, with a search for the band edges over many further k-points): 32 s on 16 vCPUs (AMD EPYC)."]}}